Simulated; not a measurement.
{"formula": "K2CrF5", "space_group": "Pnma", "property": "electric field gradients and quadrupole couplings", "method": {"name": "r²SCAN+U (U = 1 eV on Cr)", "program": "dft", "known_error": "In our tests on 74 crystals, none a known magnet or with a U, 83 quadrupole couplings lay typically 10% from the measured ones, but small ones can be far off, and in four salts with nearly degenerate d orbitals Fe's Mössbauer splittings were mostly 1.6 to 3 times too large."}, "notes": ["The gradients are for atoms at rest. Vzz is the tensor's principal value of largest size. A coupling is the size of eQVzz/h, for the isotope's tabulated quadrupole moment Q (Stone, IAEA, INDC(NDS)-0833, 2021). A site's number counts its element's sites in the structure's order.", "The gradients are those of the magnetic state, whose order, uneven filling of the orbitals or slight distortion can give a site a gradient or an asymmetry that the structure's symmetry forbids. Where it makes a site's atoms differ, the largest is given. An NQR line leaves out the hyperfine field of that order, which would split it.", "The remaining notes are on the crystal's structure and ground state.", "In our tests on five chlorides and bromides, the gap in r²SCAN with a U was up to 1.5 eV too narrow. We have tested no fluoride, whose gap may be several eV too narrow.", "r²SCAN+U can choose the wrong magnetic order, or give one to a crystal that really has none."], "caution": "Some of these results are doubtful; see the notes after them.", "values": {"sites": {"K1": {"Vzz_1e21_V_per_m2": 0.8, "asymmetry": 0.92, "Vzz_axis": "along a", "isotope": "39K", "quadrupole_coupling_size_MHz": 1.17, "highest_NQR_line_MHz": 0.662}, "K2": {"Vzz_1e21_V_per_m2": -1.55, "asymmetry": 0.65, "Vzz_axis": "towards a neighbouring F", "isotope": "39K", "quadrupole_coupling_size_MHz": 2.26, "highest_NQR_line_MHz": 1.21}, "Cr": {"Vzz_1e21_V_per_m2": -2.77, "asymmetry": 0.05, "isotope": "53Cr", "quadrupole_coupling_size_MHz": 10.0, "highest_NQR_line_MHz": 5.02}, "F1": {"Vzz_1e21_V_per_m2": 11.4, "asymmetry": 0.05}, "F2": {"Vzz_1e21_V_per_m2": 7.28, "asymmetry": 0.08}, "F3": {"Vzz_1e21_V_per_m2": 7.33, "asymmetry": 0.01}, "F4": {"Vzz_1e21_V_per_m2": 8.79, "asymmetry": 0.18}}}, "structure": {"cell": {"a": 7.3, "b": 5.599, "c": 11.509}, "sites": [["K", "4c", 0.0128, 0.25, 0.2241], ["K", "4c", 0.3499, 0.25, 0.9167], ["Cr", "4c", 0.3339, 0.25, 0.5615], ["F", "4a", 0, 0, 0], ["F", "4c", 0.2132, 0.25, 0.4132], ["F", "4c", 0.4743, 0.25, 0.6983], ["F", "8d", 0.1808, 0.0065, 0.6159]], "relaxed_in": "r²SCAN+U (U = 1 eV on Cr)", "starting_structure": "a guess, made by putting other elements into another crystal's structure, and relaxing or resizing it with learned potentials"}, "ground_state": {"method": "r²SCAN+U", "program": "dft", "energy_above_hull_meV_per_atom": 0, "magnetic_order": "antiferromagnetic"}, "notes_on_the_results": {"notes": ["Where the asymmetry is near 1, Vzz's sign and axis say little."]}, "run_times": {"this_property": ["r²SCAN+U single point with electric field gradients (32 atoms, 80 k-points, spin-polarised): 1.8 min on 16 vCPUs (Intel Xeon)."]}}